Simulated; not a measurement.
{"formula": "NiPt", "space_group": "P1", "property": "band gap", "method": {"name": "HSE06, without phonons or spin–orbit coupling", "program": "dft", "known_error": "In our tests HSE06 closed several narrow gaps, of up to 0.3 eV, and an optical one of 0.75 eV. A zero can also be false where the real crystal has a lower symmetry."}, "notes": ["The remaining notes are on the crystal's structure and ground state.", "r²SCAN can give a metal moments that are too large, or that the real one lacks, and can choose the wrong order."], "caution": "The crystal's structure or ground state is in some doubt; see the notes after the results.", "values": {"band_gap_eV": 0.0}, "measured": ["Measured on Pt0.5Ni0.5 (alloy, disordered fcc, Fm-3m): band gap 0 eV (a metal, no gap)."], "structure": {"cell": {"a": 4.612, "b": 5.961, "c": 6.472, "alpha": 111.17, "beta": 90.3, "gamma": 104.93}, "sites": [["Ni", "1a", 0, 0, 0], ["Ni", "1a", 0.0738, 0.7521, 0.581], ["Ni", "1a", 0.158, 0.5134, 0.1659], ["Ni", "1a", 0.321, 1.0031, 0.324], ["Ni", "1a", 0.4014, 0.7596, 0.9226], ["Ni", "1a", 0.5635, 0.2488, 0.0812], ["Pt", "1a", 0.2383, 0.2481, 0.7607], ["Pt", "1a", 0.4787, 0.5015, 0.4901], ["Pt", "1a", 0.6511, 0.9969, 0.6774], ["Pt", "1a", 0.742, 0.7582, 0.2444], ["Pt", "1a", 0.8336, 0.5117, 0.8364], ["Pt", "1a", 0.899, 0.2532, 0.3952]], "relaxed_in": "r²SCAN", "starting_structure": "a calculated one from the Alexandria database"}, "ground_state": {"method": "r²SCAN", "program": "dft", "energy_above_hull_meV_per_atom": 54, "band_gap_eV": 0.0, "band_gap_with_spin_orbit_eV": 0.0, "magnetic_order": "ferromagnetic"}, "notes_on_the_results": {"notes": ["Neither spin has a gap at the Fermi level in HSE06.", "The remaining notes are on the crystal's structure and ground state.", "The crystal lies 54 meV per atom above another structure of this formula, one from the Materials Project in space group P4/mmm."]}, "run_times": {"this_property": ["HSE06 single point with band energies (12 atoms, 96 k-points, bands at 11 k-points, spin-polarised): 3.9 min on 16 vCPUs (AMD EPYC).", "HSE06 single point (12 atoms, 96 k-points, spin-polarised): 3.7 min on 16 vCPUs (AMD EPYC).", "Together these used 2.0 vCPU-hours."]}}